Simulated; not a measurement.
{"formula": "HfB2", "space_group": "P6/mmm", "property": "an error bar on a formation energy", "method": {"name": "BEEF-vdW's ensemble, starting from the crystal as relaxed in r²SCAN", "program": "VASP 6.6.1", "settings": {"compare": "elements"}, "run_in": "BEEF-vdW", "as_run": ["Energies in BEEF-vdW, by VASP. Each spread is one standard deviation over its ensemble of functionals, with the structures and densities held.", "The crystal was relaxed again in BEEF-vdW, and its volume grew by 0.8%."], "by_quantity": ["formation energy: BEEF-vdW, with its ensemble's spread"], "in_general": "The crystal, its elements and competing phases are relaxed in BEEF-vdW, a trained functional with an ensemble of variants (Wellendorff et al., 2012). Of our 124 nonmagnetic compounds, 65% had a measured enthalpy within one spread. BEEF-vdW's formation enthalpies were 0.18 eV per atom too shallow for insulators, 0.12 for carbides, nitrides and borides, and about right for intermetallics. The spread misses errors that all variants share, as in NiO. VASP gives the energies, their parts, forces and stresses, and ASE makes the ensemble's members from the parts. Our own scripts step the structures to their minima, take differences between phases, and work out the members' spread and shares."}, "notes": ["Energies in BEEF-vdW, by VASP. Each spread is one standard deviation over its ensemble of functionals, with the structures and densities held.", "It wasn't set against any competing phase."], "values": {"formation_energy_in_BEEF-vdW_in_eV_per_atom": -1.011, "spread_of_the_formation_energy_over_BEEF-vdW's_ensemble_in_eV_per_atom": 0.111}, "structure": {"cell": {"a": 3.136, "c": 3.479}, "sites": [["Hf", "1a", 0, 0, 0], ["B", "2d", "1/3", "2/3", 0.5]], "relaxed_in": "r²SCAN", "starting_structure": "a measured one from the Crystallography Open Database"}, "notes_on_the_results": {"notes": ["The crystal was relaxed again in BEEF-vdW, and its volume grew by 0.8%.", "Formation energy: −1.011 eV per atom, with a spread of 0.111, from hcp Hf (space group P6_3/mmc) and α-rhombohedral B (space group R-3m)."], "on_the_method": {"uncertainty_of_the_calculation": {"formation energy": "0.11 eV per atom"}}}, "run_times": {"this_calculation": ["VASP, BEEF-vdW single point (3 atoms, 6×6×6 k-mesh, light settings): 7 s on 16 vCPUs (AMD EPYC).", "The learned potential PET-OMat, finite-difference Hessian to precondition DFT's relaxation, 2 runs (3 atoms): 6 to 9 s each on 4 vCPUs (AMD EPYC).", "VASP, BEEF-vdW relaxation, 2 runs (3 atoms, 3 steps): 20 s (900 k-points) and 38 s (4,335 k-points) on 16 vCPUs (AMD EPYC).", "VASP, BEEF-vdW single point with its error ensemble, 3 runs: from 31 s (3 atoms, 4,335 k-points) to 77 s (2 atoms, 3,179 k-points) on 16 vCPUs, summing to 2.4 min.", "Together these used 57 vCPU-minutes."]}}